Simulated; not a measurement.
{"formula": "KTl2PuBr6", "space_group": "P2_1/c", "property": "magnetic ordering temperature, exchange couplings and magnons", "method": {"name": "r²SCAN+U (U = 1 eV on Pu) fit to collinear orders' energies, with a classical Monte Carlo", "program": "The DFT code and UppASD 6.0.2", "known_error": "Our tests had too few crystals with such spins to give its error."}, "notes": ["These values belong to the calculated collinear order, which may well not be the real one, and another order would have others.", "The couplings are from the energies of collinear orders, with the relaxed crystal held. 13 runs were made, in cells of up to 40 atoms. The k-meshes have 8 to 12 points.", "The remaining notes are on the crystal's structure and ground state.", "With spin–orbit coupling a gap in r²SCAN+U is usually too narrow, so it needn't be nearer the real one than the gap without.", "r²SCAN+U can choose the wrong magnetic order, or give one to a crystal that really has none."], "caution": "The crystal's structure or ground state is in some doubt; see the notes after the results.", "structure": {"cell": {"a": 7.696, "b": 8.604, "c": 13.162, "beta": 121.76}, "sites": [["K", "2a", 0, 0, 0], ["Tl", "4e", 0.2004, 0.0867, 0.7355], ["Pu", "2d", 0.5, 0, 0.5], ["Br", "4e", 0.1407, 0.1679, 0.4518], ["Br", "4e", 0.262, 0.7149, 0.4216], ["Br", "4e", 0.4062, 0.0614, 0.2613]], "relaxed_in": "r²SCAN+U (U = 1 eV on Pu)", "starting_structure": "a calculated one from the Alexandria database"}, "values": {"curie_temperature_K": null}, "ground_state": {"method": "r²SCAN+U", "program": "dft", "energy_above_hull_meV_per_atom": 18, "magnetic_order": "ferromagnetic", "kind_of_order_is_decided_in_this_method": false}, "notes_on_the_results": {"notes": ["Because of the f moments of Pu, none of the figures below is given as a value.", "They are fitted to E = −Σ J e·e over pairs of unit vectors, so a positive J favours parallel spins. There are 4 couplings, out to 8.6 Å, which take in those of longer bonds. Of the couplings, 1 is too small to tell from none, and taken as none. The fit misses the energies by 0.00 meV per spin, where those energies span 0.04 meV per spin. The spins are Pu 5.0 μB, by the orders' net moments. Spin–orbit coupling is left out, and the functional describes the f moments of Pu badly, so what follows may be far from the truth.", "No coupling reaches 0.01 meV, so its spins are as good as free, and there are no values.", "The remaining notes are on the crystal's structure and ground state.", "The ground state's moments on plutonium are the spins alone, without the orbital moments that spin–orbit coupling brings. The real moments on plutonium, and their order, may be quite different, or they may vanish.", "The magnetic order is undecided, since the lowest states are too close to rank with confidence. The spins lie 7.7 Å or more apart and hardly couple, so they would be paramagnetic at all but the lowest temperatures."]}, "run_times": {"this_property": ["r²SCAN+U single point, 12 runs (spin-polarised): from 44 s (20 atoms, 12 k-points) to 3.9 min (40 atoms, 8 k-points) on 16 vCPUs (Intel Xeon), summing to 21 min.", "r²SCAN+U single point (20 atoms, 12 k-points, spin-polarised): 1.8 min on 4 vCPUs (Intel Xeon).", "Together these used 5.7 vCPU-hours."]}}